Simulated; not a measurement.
{"step": "Ta(HBr)NBr* → TaNBr* + HBr*", "face": "ε-TaN(10-11)", "about": "Part of a network of reactions for the thermal atomic layer deposition of TaN on itself. The slab was cut from the crystal at rev-vdW-DF2's lattice (a = 5.210, c = 2.913 Å), and is 9.2 Å thick, with its lowest 58% of atoms held and N outermost. In rev-vdW-DF2 it had the lowest surface energy of 12 endings with the film's own formula, of 4 low-index faces that aren't polar, each in its smallest cell. In rev-vdW-DF2's tests of this slab with Cl, CO and an adatom, a finer k-mesh than the energies' moved an energy of adsorption by up to 0.02 eV (0.7%), a wider cell (where the site was the same) by 0.006 eV (0.3%), and more held layers by 0.03 eV (1.1%), where the percentages are of those energies' mean size. Vibrations are taken on a rigid slab, so by the reduced mass the stretch of a bond to one of its N, other than H's, can be a quarter or more too low. The film is taken to be this form of the crystal, though it may grow in another, or be amorphous.", "method": "Plane-wave PAW DFT in our DFT code. rev-vdW-DF2 made the structures and vibrations, from starts that learned potentials proposed, and r²SCAN+rVV10, optB88-vdW and RPBE are single points on those structures. optB88-vdW is close kin to rev-vdW-DF2, so their agreement shows little, and RPBE has no dispersion, so it binds large fragments too weakly. A star marks what is adsorbed. Each fragment is alone in its cell on a clean face, where a film that grows is crowded and rough. Energies are electronic, with no zero-point energy unless they say so. The slab is Ta48N48, with its lowest 56 atoms held, in a cell of 1.12 nm² by 27.5 Å, with a dipole correction. Its k-mesh is 2×2 shifted for structures and 3×3 shifted for energies, which are extrapolated from a Gaussian smearing of 0.2 eV. Each energy had a search for lower electronic states. rev-vdW-DF2's also tested for a magnet, and the other methods have spin only where it found one. Wavenumbers are with the slab held still, so by the reduced mass the stretch of a bond to one of its atoms is too low, by up to about half where that atom is much the lighter. Reactants and products are each at their lowest found, and apart, from runs that aren't among those timed here. Atoms count as bonded within 1.22 times the sum of their covalent radii plus 0.1 Å, and hollows of different stacking aren't told apart.", "search": "The learned potential PET-MAD began 36 scans and 80 guesses with the bonds half made, and refined the lowest, which it also tried at 24 other places. Another learned potential climbed from 32 copies of the lowest tops. DFT tried 2 of the lowest paths, and a lower one may exist. Moves between sites and conformers are taken to be faster than the step. One calculator jumped between all these structures, which is the likely cause of any warning on its trajectory's energy.", "known_errors": ["Against 15 barriers of small molecules on Ru, Rh, Ir and NiAl, derived from measurements (three are those of functionals that match molecular beams, one of them RPBE), the mean absolute error was 0.41 eV (46% of the mean size) in rev-vdW-DF2, 0.50 (55%) in r²SCAN+rVV10, 0.35 (39%) in optB88-vdW and 0.16 (18%) in RPBE. On average rev-vdW-DF2 put the 7 from the gas 0.56 eV (77%) too low, the 5 splittings on the surface 0.29 eV (31%) too low and the 3 recombinations 0.28 eV (22%) too high. In rev-vdW-DF2, 29 differences between them of over 0.2 eV (0.87 on average) were 58% off, and 86% had the right sign. So rev-vdW-DF2 missed our pass mark (0.2 eV and 25%, with differences under 50% off and 85% right in sign). RPBE met it. Trends between faces are barely tested. No measured case had a halogen, a precursor or a large ligand, or was on Mo or a silicide.", "In all 26 whole reactions that were checked against tabulated enthalpies (of metal halides, carbonyls and RuO₄), all four methods put the way from the gaseous precursor to the film too far uphill, by a mean 1.6 to 1.9 eV a molecule (47% to 57% of the mean size). Their spread doesn't show this error, and how it's shared among the steps is unknown.", "A random 162 steps were searched again on PET-MAD alone, about three times as hard and from another seed. In rev-vdW-DF2 its top was over 0.1 eV lower (about 14% of a typical barrier) in 24, and that much higher in 11. Only 10 of the lower ones were converged saddles that lead to the products, and those were at most 0.5 eV lower.", "As a test of the program alone, VASP made r²SCAN+rVV10 single points on the same structures for 1099 steps of smaller fragments without spin. Its barriers differed from our DFT code's by a mean 0.004 eV (0.6% of their mean size), and by at most 0.03."], "outcome": "The top is a saddle that was converged on DFT's forces, with a negative curvature along its mode. DFT relaxations from its two sides gave the structures before and after it. Those could stop at 0.05 eV/Å, so either may be a shelf and no true minimum.", "top_above_the_reactants_eV": {"rev-vdW-DF2": 0.24, "r²SCAN+rVV10": 0.27, "optB88-vdW": 0.27, "RPBE": 0.08, "range": "0.19 eV, 88% of their mean size (0.03 eV without RPBE)"}, "reaction_energy_eV": {"rev-vdW-DF2": -0.37, "r²SCAN+rVV10": -0.36, "optB88-vdW": -0.32, "RPBE": -0.32, "range": "0.05 eV, 15% of their mean size (0.05 eV without RPBE)", "signs": "agree"}, "rates": {"about": "By transition-state theory, at kT/h over the highest in free energy of the top and the two sides, with no tunnelling, diffusion or count of equivalent paths. Where two fragments meet, a constant is per site, and is to be multiplied by both coverages. The adsorbate's atoms vibrate harmonically on a rigid slab, with imaginary modes and those under 50 cm⁻¹ raised to that, which understates the entropy of what is loosely bound.", "°C": [200, 300, 400], "forward": {"rev-vdW-DF2_zero_point_change_to_the_top_eV": 0.0, "rev-vdW-DF2_prefactor_over_the_top_at_300_°C_per_s": "6.2e+12", "log10_rate_constant_per_s": {"rev-vdW-DF2": [10.2, 10.7, 11.0], "r²SCAN+rVV10": [9.9, 10.4, 10.8], "optB88-vdW": [9.9, 10.4, 10.8], "RPBE": [11.9, 12.1, 12.2], "range": [2.0, 1.7, 1.4], "range_without_RPBE": [0.3, 0.3, 0.2]}}, "backward": {"rev-vdW-DF2_zero_point_change_to_the_top_eV": 0.01, "rev-vdW-DF2_prefactor_over_the_top_at_300_°C_per_s": "1.0e+13", "log10_rate_constant_per_s": {"rev-vdW-DF2": [6.4, 7.6, 8.4], "r²SCAN+rVV10": [6.2, 7.5, 8.3], "optB88-vdW": [6.6, 7.8, 8.6], "RPBE": [8.7, 9.5, 10.1], "range": [2.5, 2.0, 1.8], "range_without_RPBE": [0.4, 0.3, 0.3]}}}, "in_rev-vdW-DF2": {"apart": {"Ta(HBr)NBr*": "Ta to 1 N and 4 Ta; Br to 1 Ta; N to 2 Ta", "TaNBr*": "Ta to 2 N and 4 Ta; N to 2 Ta", "HBr*": "Br to 1 Ta"}, "along_the_path": {"before": {"eV_against_the_top_on_the_structures_mesh": -0.08, "parting_Ta1–Br2_Å": 2.84, "bonded": "Ta to 2 N and 4 Ta; Br to 1 Ta; N to 2 Ta"}, "top": {"eV_against_the_top_on_the_structures_mesh": 0.0, "parting_Ta1–Br2_Å": 3.49, "bonded": "Ta to 2 N and 4 Ta; N to 2 Ta"}, "after": {"eV_against_the_top_on_the_structures_mesh": -0.59, "parting_Ta1–Br2_Å": 4.75, "bonded": "Ta to 2 N and 4 Ta; Br to 1 Ta; N to 2 Ta"}}, "at_the_top": {"bonds_to_the_slab_Å": {"Ta1–N(s)": [1.97, 2.07], "Ta1–Ta(s)": [2.88, 3.0, 3.0, 3.56], "N5–Ta(s)": [2.12, 2.27]}, "own_bonds_Å": {"Br2–H3": 1.44, "Ta1–Br4": 2.49, "Ta1–N5": 1.89}, "bader_charge_e": 0.05, "bader_charges_e": {"Ta1": 2.01, "Br2": -0.13, "H3": 0.14, "Br4": -0.59, "N5": -1.38}, "work_function_eV": {"clean": 4.28, "with_it": 4.21}, "d_band_centre_of_the_bonded_atoms_when_clean_eV": 0.95, "largest_move_of_a_slab_atom_Å": 0.15, "wavenumbers_cm-1": "17i 19 33 36 48 103 144 157 170 203 255 318 482 682 2474", "structure_Å": "Ta1 0.00 0.00 1.06; Br2 -0.95 -2.62 3.16; H3 -0.61 -1.90 4.36; Br4 -0.10 1.28 3.20; N5 1.51 -1.10 0.78; Ta(s) -1.65 0.35 -1.27; Ta(s) 0.31 2.97 -0.87; Ta(s) 0.42 -2.33 -0.78; N(s) 0.43 0.93 -0.74; Ta(s) 2.57 0.23 -0.48; N(s) -1.21 -1.25 0.13"}}, "run_times": ["a search for a fragment's poses with the learned potential PET-MAD (101 atoms): 771 s on 16 vCPUs (AMD EPYC).", "a search for a step's saddles with the learned potential PET-MAD (101 atoms): 4,279 s on 16 vCPUs (AMD EPYC).", "rev-vdW-DF2 search for a saddle and its ends in our DFT code, with the learned potential PET-MAD choosing the steps, 2 runs (101 atoms): 1,415 to 4,271 s each on 16 vCPUs (AMD EPYC, Intel Xeon).", "rev-vdW-DF2 relaxation of a slab in our DFT code (96 atoms): 72 s on 16 vCPUs (AMD EPYC).", "rev-vdW-DF2 single point on a slab in our DFT code, with a search for lower electronic states, 3 runs (96 to 101 atoms): 88 to 1,093 s each on 16 vCPUs (AMD EPYC, Intel Xeon).", "r²SCAN+rVV10 single point on a slab in our DFT code, with a search for lower electronic states, 2 runs (96 to 101 atoms): 280 to 964 s each on 16 vCPUs (AMD EPYC, Intel Xeon).", "optB88-vdW single point on a slab in our DFT code, with a search for lower electronic states, 2 runs (96 to 101 atoms): 127 to 144 s each on 16 vCPUs (Intel Xeon).", "RPBE single point on a slab in our DFT code, with a search for lower electronic states, 2 runs (96 to 101 atoms): 103 to 105 s each on 16 vCPUs (AMD EPYC, Intel Xeon).", "searches for saddles and their ends with a learned potential, and not DFT (101 atoms): 31 s on one shared H100.", "rev-vdW-DF2 force constants of an adsorbate by finite differences in our DFT code (101 atoms): 2,221 s on 16 vCPUs (Intel Xeon)."]}